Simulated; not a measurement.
{"formula": "Li2CoSiO4", "space_group": "Pna2_1", "property": "lattice thermal conductivity", "of": {"temperature_K": 600}, "method": {"name": "the phonons' Boltzmann equation with three-phonon, four-phonon and isotope scattering but none by spins, and wave-like tunnelling between branches, on forces from r²SCAN+U", "program": "The DFT code, phono3py 4.13 and FourPhonon 1.3, with our own scripts for the force constants", "known_error": "In our test of r²SCAN near 300 K on 44 crystals that are bonded in three dimensions, it lay typically 13% above single crystals' measured values and 50% above polycrystals', and one in ten was off by a factor of 2. None of those was a metal or a magnet, or held hydrogen."}, "notes": ["The crystal is taken as perfectly ordered, and any mixing of its elements on one kind of site, as in a solid solution, would usually lower the conductivity, and greatly if their masses differ widely.", "The conductivity is a mean over directions, for the perfect lattice as it is at 0 K, whether or not that survives to this temperature.", "The force constants were fitted to the forces in 36 randomly displaced supercells, with Born charges found by perturbation theory with PBEsol+U, on the crystal as relaxed in that, with a U of 3.32 eV on Co.", "The strongest bonds set the cubic forces' share, which says little of a loosely held atom.", "The carriers' medians are weighted by the heat that each mode carries, and that of the free path needn't be the product of the other two. These medians follow whichever modes still carry the heat, so more scattering can raise them.", "Branches are counted from the lowest at each wavevector.", "The phonons' mesh has 147 wavevectors, and a listed mode's share of the heat is that of all its equivalent wavevectors together. The modes nearest Γ also stand for the longer waves that the mesh misses, so their shares, and those of the lowest frequencies, depend on the mesh.", "Tunnelling between branches is in the conductivity, and is left out of the shares of the heat and of the medians.", "An element's sites are numbered in the order in which the structure lists them.", "The heat capacity and the diffusivity too are the vibrations' alone.", "Wavevectors q are in the reciprocal axes of the conventional cell.", "The remaining notes are on the crystal's structure and ground state.", "In our tests on oxides, the gap in r²SCAN with a U missed measured ones by 0.5 eV on average, and was about as often too wide as too narrow.", "r²SCAN+U can choose the wrong magnetic order, or give one to a crystal that really has none."], "values": {"conductivity_W_per_m_K": 5.1, "conductivity_by_axis_W_per_m_K": {"a": 4.5, "b": 5.0, "c": 5.9}, "isotopically_pure_conductivity_W_per_m_K": 5.2, "conductivity_in_100_nm_grains_W_per_m_K": 3.7, "conductivity_by_axis_within_one_100_nm_grain_W_per_m_K": {"a": 3.3, "b": 3.5, "c": 4.2}, "frequency_below_which_heat_is_carried_in_100_nm_grains_cm-1": {"50%": 81, "90%": 168}, "percent_of_heat_by_the_lowest_three_branches_in_100_nm_grains": 68, "lattice_thermal_diffusivity_mm2_per_s": 1.4, "isochoric_heat_capacity_MJ_per_m3_K": 3.6, "heat_carriers": {"median_free_path_nm": 31, "median_speed_km_per_s": 3.5, "median_lifetime_ps": 8.0, "percent_of_heat_capacity_that_carries_half_the_heat": 0.57}, "frequency_below_which_heat_is_carried_cm-1": {"50%": 69, "90%": 123}, "percent_of_heat_by_frequency_cm-1": {"0 to 50": 33, "50 to 75": 22, "75 to 100": 26, "100 to 125": 10, "125 to 150": 1, "150 to 175": 2, "175 to 200": 1, "200 to 225": 1, "over 225": 4}, "percent_of_heat_by_branch": {"1": 33, "2": 32, "3": 11, "4": 6, "5": 8, "6": 1, "7 to 96": 11}, "modes_that_carry_the_most_heat": [{"branch": 2, "at": "q = (0, 0, 1/7)", "equivalent_wavevectors": 2, "frequency_cm-1": 36, "speed_km_per_s": 3.7, "lifetime_ps": 50, "percent_of_heat": 5.0}, {"branch": 1, "at": "q = (0, 1/7, 0)", "equivalent_wavevectors": 2, "frequency_cm-1": 29, "speed_km_per_s": 3.9, "lifetime_ps": 51, "percent_of_heat": 3.9}, {"branch": 1, "at": "q = (0, 1/7, 1/7)", "equivalent_wavevectors": 4, "frequency_cm-1": 45, "speed_km_per_s": 3.6, "lifetime_ps": 23, "percent_of_heat": 3.7}, {"branch": 2, "at": "q = (1/3, 0, 0)", "equivalent_wavevectors": 2, "frequency_cm-1": 39, "speed_km_per_s": 3.6, "lifetime_ps": 32, "percent_of_heat": 3.5}, {"branch": 1, "at": "q = (0, 0, 1/7)", "equivalent_wavevectors": 2, "frequency_cm-1": 34, "speed_km_per_s": 3.5, "lifetime_ps": 39, "percent_of_heat": 3.4}, {"branch": 2, "at": "q = (0, 1/7, 0)", "equivalent_wavevectors": 2, "frequency_cm-1": 30, "speed_km_per_s": 4.0, "lifetime_ps": 41, "percent_of_heat": 3.4}, {"branch": 1, "at": "q = (1/3, 0, 1/7)", "equivalent_wavevectors": 4, "frequency_cm-1": 53, "speed_km_per_s": 3.6, "lifetime_ps": 20, "percent_of_heat": 3.3}, {"branch": 2, "at": "q = (1/3, 1/7, 1/7)", "equivalent_wavevectors": 8, "frequency_cm-1": 62, "speed_km_per_s": 3.8, "lifetime_ps": 9.4, "percent_of_heat": 3.0}], "heat_capacity_weighted_anharmonic_linewidth_percent_of_frequency": 3.3, "cubic_forces_at_classical_thermal_displacements_percent_of_harmonic": 24, "four_phonon_percent_of_heat_carrying_phonons_scattering": 10, "tunnelling_percent_of_conductivity": 12}, "structure": {"cell": {"a": 10.677, "b": 6.233, "c": 4.934}, "sites": [["Li", "4a", 0.0784, 0.243, 0], ["Li", "4a", 0.1621, 1.0006, 0.4997], ["Co", "4a", 0.1648, 0.4937, 0.4971], ["Si", "4a", 0.0861, 0.7502, 0.9927], ["O", "4a", 0.0588, 0.2469, 0.601], ["O", "4a", 0.0889, 0.7503, 0.6612], ["O", "4a", 0.1584, 0.5318, 0.0952], ["O", "4a", 0.1576, 0.9656, 0.1036]], "relaxed_in": "r²SCAN+U (U = 2.3 eV on Co)", "starting_structure": "a calculated one from the Materials Project"}, "ground_state": {"method": "r²SCAN+U", "program": "dft", "energy_above_hull_meV_per_atom": 0, "magnetic_order": "antiferromagnetic"}, "notes_on_the_results": {"notes": ["The forces are those of the antiferromagnetic state that was calculated, at 0 K. Its spins or orbitals then have less symmetry than the crystal, so the fit averages the force constants over their domains, and misses the harmonic forces by 0.3%. Heat that the spins carry is left out, and so is their scattering of phonons. That scattering would lower the lattice's part, above all where the spins are disordered. In our test at 300 K, MnF₂, MnO and MnTe, and NiO and Fe₂O₃ with a U, came out at 0.7 to 1.4 times their measured conductivities, but Cr₂O₃ at 3.4 times.", "The conductivity would be 10% higher without four-phonon scattering, and unchanged in the relaxation-time approximation.", "Our own correction for the longest sound waves, which phono3py's mesh samples poorly, gives 17% of the conductivity.", "The grains' walls are taken to scatter every phonon. The conductivity in grains includes 0.60 W/(m K) of tunnelling, which was calculated again with the walls' scattering added to the modes' widths. The values by axis within one grain include tunnelling.", "Tunnelling isn't calculated again for the mean values without four-phonon scattering and with one isotope of each element, but is held at 0.60 W/(m K).", "By the fitted force constants, the lowest optical mode at Γ is 87 cm⁻¹, moving the atoms mostly along b, with 38% of its kinetic energy on O (10% on O3 and 10% on O1), 38% on Co and 17% on Si; and the lowest mode of the waves that double the cell, at q = (1/2, 0, 0), is 56 cm⁻¹, moving the atoms mostly along c, with 38% of its kinetic energy on Co, 38% on O and 17% on Si. A mode can be low because its atoms are heavy, so these shares needn't show which atom is held most loosely.", "A separate calculation of its harmonic spectrum, by frozen waves, found no imaginary mode at its own wavevectors."]}, "run_times": {"this_property": ["Drawing of randomly displaced supercells: 8 s on 4 vCPUs (AMD EPYC).", "r²SCAN+U single point, 40 runs (spin-polarised): from 27 s (192 atoms, 1 k-point) to 5.0 min (320 atoms, 4 k-points) on 16 vCPUs, summing to 66 min.", "PBEsol+U single point, 2 runs (64 atoms, spin-polarised): 36 s (16 k-points) and 2.8 min (60 k-points) on 4 vCPUs (Intel Xeon 6975P-C).", "PBEsol+U single point (64 atoms, 16 k-points, spin-polarised): 32 s on 16 vCPUs (AMD EPYC).", "PBEsol+U search for the lowest filling of the orbitals (64 atoms, 4 k-points, spin-polarised, light settings): 3.5 min on 4 vCPUs (Intel Xeon Platinum 8259CL).", "PBEsol+U relaxation (64 atoms, 16 k-points, spin-polarised, 5 steps): 5 s on one H100 GPU.", "PBEsol+U single point with band energies (64 atoms, 60 k-points, bands at 68 k-points, spin-polarised): 2.8 min on 16 vCPUs (Intel Xeon).", "PBEsol+U single point with band energies (64 atoms, 60 k-points, bands at 22 k-points, spin-polarised): 4.5 min on 4 vCPUs (Intel Xeon 6975P-C).", "PBEsol+U DFPT permittivity and Born charges with their ground state (64 atoms, 16 k-points, further k-points of its own for the field's response, spin-polarised): 81 s on 16 vCPUs (Intel Xeon).", "phono3py and FourPhonon, phonon Boltzmann transport with three-phonon scattering and randomly sampled four-phonon processes, after a fit of force constants to given forces (32 atoms, 147 three-phonon q-points): 8.8 min on 16 vCPUs (AMD EPYC).", "Together these used 22 vCPU-hours and 5 s of an H100."]}}